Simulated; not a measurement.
{"property": "formation energy and charge levels of a defect in a 2D semiconductor or insulator", "host": "monolayer HfS₂ (1T)", "formula": "HfS2", "defect": "N on a site of S beside a vacancy on a site of S across the layer", "symbol": "N_S–v_S(across)", "series": ["Atoms on a site of S, beside a vacancy on a site of S across the layer, in monolayer HfS₂, with what is put in changing", "Monolayers with N on the site of an anion beside a vacancy on the site of an anion across the layer, with the host changing"], "method": "Plane-wave PAW DFT in our DFT code, on a free-standing monolayer that repeats only in its plane, with no symmetry and no vibrations. r²SCAN+rVV10 made 63 rough relaxations in a cell of 36 sites at one k-point, from different sites, remade bonds, random moves and net spins, and from the lowest neutral shapes among 120 relaxations in a learned potential. The search had no starts from the learned potential PET-MAD. In 3,051 other cases its starts gave a neutral form over 0.1 eV (4% of a typical gap) below the other first starts' in 1.0%, and such a form of another defect in 2.4%. That test covered only neutral states. r²SCAN+rVV10 relaxed the lowest few at each charge in the main cell of 108 sites at Γ, and HSE06, which has no dispersion here, relaxed the lowest few of those, and each charge's shape at the next. r²SCAN+rVV10 also tried HSE06's lowest. rev-vdW-DF2 relaxed only r²SCAN+rVV10's lowest, or failing that HSE06's. Each of these three functionals has its own lattice, which is held. Forces were brought under 0.025 eV/Å. The charges from −2 to +2 were tried. The screened hybrid is a single point on HSE06's structure. It is r²SCAN with a share of exact exchange that follows the sheet's calculated screening, from 10% at short range to 100% at long range. Spin–orbit coupling is only in the values that name it, which are single points with any moment along the normal. Each listed charge's lowest state in the main cell was tested by our DFT code's search for lower electronic states. A charged cell is corrected to a lone defect by our own form of the dielectric-slab correction (after Komsa and others, Phys. Rev. X 4, 031044), with r²SCAN+rVV10's static polarisabilities and the far atoms' potentials.", "lab_check_and_known_error": "This kind missed its lab check for levels, sites and ionisation energies, and passed it for the type of doping. The levels were measured by tunnelling in Mo and W dichalcogenides on substrates, while these sheets are free, and are themselves uncertain by 0.1 to 0.35 eV. With spin–orbit shifts added, HSE06's one-electron levels missed 21 measured depths by 0.30 eV on average (14% of the gap, against a mark of 10%), mostly by being shallower, and ordered 87% of clearly different pairs rightly. Its charge transition levels missed 12 by 0.29 eV (15%), the screened hybrid's by 0.27 (14%), and both ordered only 55% rightly. HSE06 had the measured type of doping in 24 of 26 cases, and the site, shape or spin in 10 of 14, some of them measured on thicker crystals, and two hosts' ionisation energies missed by 3% on average. Before doubtful measurements were set aside those were 25 of 29, 10 of 15 and, for three hosts, 6%. No formation energy was checked against a measurement. In r²SCAN+rVV10, and mostly in Mo and W dichalcogenides, a cell about twice as large moved formation energies and levels by 0.02 eV on average (under 1% of the mean energy or gap), though a shallow carrier's can move by 0.2. In that functional VASP repeated 49 formation energies to 0.02 eV on average (0.7% of their mean size), and 99 levels to under 0.01 eV (0.3% of the gap). In 59 cases from across this kind, a search with three times the starts found an HSE06 state that was over 0.1 eV lower (4% of a typical gap) at 10 of 195 charges, by up to 0.85 eV, though at none in a Mo or W dichalcogenide.", "definitions": "A defect counts as named while its guests stay near their sites and no other atom leaves its own by most of a bond. Other defects of the same atoms, such as swaps, weren't searched in full. Charge transition levels are thermodynamic, between the lowest shapes and spins found at each charge, and include the weakly screened energy of charging a sheet in vacuum. Of the band gaps, only the screened hybrid's and G₀W₀'s have that energy too, so a level just beyond another method's edge (a negative depth) can be inside a free sheet's gap. The screened hybrid's depths can be a few tenths of an eV too large, as its gap is mostly wider than G₀W₀'s and lacks spin–orbit coupling. A substrate or a dielectric would narrow the gap, and make donors and acceptors shallower. A carrier spreads over the cell if its mean weight on the outer half of the atoms is over 60% of that on all. A charge that is only such a carrier isn't counted, and a method that doesn't hold a charge has no value for its levels. A defect that is positive at mid-gap acts as a donor, and one that is negative as an acceptor, while a neutral one may still be a deep trap. There two charges are given where a level lies within 0.1 eV, and a neutral defect's spread carrier counts as given up. The screening length is 2π times the in-plane polarisability. One-electron levels are Kohn–Sham eigenvalues above that method's valence band, aligned by the far atoms with no charge correction. They're among the ten bands on either side of the last filled one, less those that spread over the cell. Without spin or spin–orbit coupling each holds two electrons. HSE06's solid reservoirs have r²SCAN+rVV10's cells, which are scaled to its own minimum unless they hold layers, chains or molecules. In a limit that is rich in one of the host's elements, the monolayer sets the other's, and no further compound is considered. A method in which the monolayer is unstable against its elements has no such limits. Heights count from the bent sheet, and nearest atoms are in Å from the defect's middle, with z along the normal. Moments are Hirshfeld's. A small v is a vacancy.", "notes": ["At the charge +2, r²SCAN+rVV10 didn't hold a further hole at the defect.", "At the charge -2, r²SCAN+rVV10 didn't hold a further electron at the defect."], "host_values": {"lattice_constants_Å": {"HSE06": [3.649], "r²SCAN+rVV10": [3.633], "rev-vdW-DF2": [3.629]}, "bonds_in_HSE06_Å": {"Hf–S": [2.55]}, "band_gap_eV": {"HSE06": 2.18, "screened hybrid": 3.05, "r²SCAN+rVV10": 1.63, "rev-vdW-DF2": 1.22, "r²SCAN+rVV10 with spin–orbit coupling": 1.56, "G₀W₀ from r²SCAN, on HSE06's structure": 3.04}, "valence_band_from_the_vacuum_eV": {"HSE06": -7.06, "screened hybrid": -7.5, "r²SCAN+rVV10": -6.71, "rev-vdW-DF2": -6.52, "r²SCAN+rVV10 with spin–orbit coupling": -6.64}, "static_screening_length_in_r²SCAN+rVV10_Å": 101.8, "carriers_trapped_by_the_perfect_sheet": {"about": "In the same cells and methods, the sheet with no defect was searched for a pair of holes or of electrons that traps itself, from joined atoms and broken bonds, and in HSE06 for a single carrier, from a few distortions. A positive depth means that they are lower trapped than in the band, and a negative one that the state is metastable. No barrier to trapping was calculated, and none of this was checked against a measurement.", "states": [{"carriers": "two holes", "structure_in_HSE06": "Of the host's atoms, these have drawn together: S–S from 3.65 to 2.09 Å. Of the host's atoms, these have drawn apart: Hf–S from 2.55 to 3.66 Å (×2). The sheet bends by 0.2 Å across the cell.", "transition": "(+2/0)", "above_the_valence_band_eV": {"HSE06": -0.27, "screened hybrid": 0.06, "r²SCAN+rVV10": -0.7}}]}, "formation_energy_eV_per_formula_unit": {"HSE06": -5.32, "r²SCAN+rVV10": -5.21, "rev-vdW-DF2": -4.72}}, "formation_energy_when_neutral_eV": {"caution": "Some of these results are doubtful; see the notes after them.", "from N₂ gas and α-S": {"HSE06": 4.12, "r²SCAN+rVV10": 3.91, "rev-vdW-DF2": 3.4}, "on the two limits": "They are lower bounds, since a guest's own compounds with the host's elements may form first, which can raise them by several eV.", "Hf-rich, with N from N₂ gas": {"HSE06": -1.2, "r²SCAN+rVV10": -1.3, "rev-vdW-DF2": -1.32}, "S-rich, with N from N₂ gas": {"HSE06": 4.12, "r²SCAN+rVV10": 3.91, "rev-vdW-DF2": 3.4}, "notes_on_the_results": {"caution": ["A carrier spreads over the cell, so this value depends on the cell's size. In r²SCAN+rVV10 it moves by +0.18 eV from Γ to the zone's boundary."]}}, "energy_to_part_it_into_its_two_neutral_defects_eV": {"HSE06": 2.13, "r²SCAN+rVV10": 1.65, "rev-vdW-DF2": 1.23}, "charge_with_the_Fermi_level_at_mid_gap": {"HSE06": "+1", "screened hybrid": "+1", "r²SCAN+rVV10": "+1", "rev-vdW-DF2": "+1"}, "charges_stable_within_the_gap": {"HSE06": [1, 0], "screened hybrid": [1, 0, -1]}, "charge_transition_levels": [{"transition": "(+1/0)", "caution": "Some of these results are doubtful; see the notes after them.", "from_the_vacuum_eV": {"HSE06": -5.13, "screened hybrid": -5.11, "r²SCAN+rVV10": -5.3, "rev-vdW-DF2": -5.5, "r²SCAN+rVV10 with spin–orbit coupling": -5.29}, "above_the_valence_band_eV": {"HSE06": 1.92, "screened hybrid": 2.39, "r²SCAN+rVV10": 1.41, "rev-vdW-DF2": 1.02, "r²SCAN+rVV10 with spin–orbit coupling": 1.35}, "below_the_conduction_band_eV": {"HSE06": 0.26, "screened hybrid": 0.67, "r²SCAN+rVV10": 0.22, "rev-vdW-DF2": 0.21, "r²SCAN+rVV10 with spin–orbit coupling": 0.21}, "notes_on_the_results": {"caution": ["A carrier spreads over the cell, so this is a shallow, band-like level whose depth is mostly set by the cell's size, above all in the screened hybrid. In r²SCAN+rVV10 it moves by +0.08 eV from Γ to the zone's boundary."]}}, {"transition": "(0/-1)", "caution": "Some of these results are doubtful; see the notes after them.", "from_the_vacuum_eV": {"HSE06": -4.57, "screened hybrid": -4.67}, "above_the_valence_band_eV": {"HSE06": 2.49, "screened hybrid": 2.83}, "below_the_conduction_band_eV": {"HSE06": -0.31, "screened hybrid": 0.23}, "notes_on_the_results": {"caution": ["A carrier spreads over the cell at one of the two charges, so this value depends on the cell's size."]}}], "agreement_of_the_methods": "HSE06, r²SCAN+rVV10 and rev-vdW-DF2 agree on the sign of the formation energy from the elements, and span 0.72 eV, or 17% of the largest. HSE06, screened hybrid, r²SCAN+rVV10 and rev-vdW-DF2 agree on its charge at mid-gap. From the vacuum, the 4 functionals' (+1/0) levels span 0.39 eV, or 18% of HSE06's gap. From the vacuum, the 2 functionals' (0/-1) levels span 0.10 eV, or 5% of HSE06's gap.", "states": [{"charge": 1, "method": "HSE06", "net_spin_μB": 0, "structure": "One N lies 0.90 Å inwards and 0.09 Å sideways from a site of S, with 3 Hf at 2.05 (×2) and 2.07 Å. A site of S is empty, and around it Hf–Hf is 3.77 and 4.15 (×2) Å, against 3.65 Å in the perfect sheet. The two sites are 3.55 Å apart. The sheet bends by 0.1 Å across the cell.", "Bader_charges_e": ["N -1.71"], "one_electron_levels_in_the_gap_eV": {"HSE06": [], "r²SCAN+rVV10 with spin–orbit coupling": []}, "charge_correction_eV": 0.49, "nearest_atoms": ["N -0.87 0.50 0.55", "Hf 0.71 1.76 0.22", "Hf -1.17 -1.50 0.22", "Hf -2.57 1.48 -0.13", "Hf 2.97 -1.71 0.36", "S -0.86 2.76 -1.53", "S -2.82 -0.64 -1.53", "S 0.83 -2.49 1.43", "S 2.57 0.52 1.43", "S 2.59 2.59 -1.34", "S -0.95 -3.53 -1.34", "S 2.72 -3.56 -1.29", "S 4.44 -0.58 -1.29", "S -2.76 3.64 1.33", "S -4.53 0.57 1.33", "S 0.78 3.78 1.53", "S -2.89 -2.57 1.53"]}, {"charge": 0, "method": "HSE06", "net_spin_μB": 1, "structure": "One N lies 0.90 Å inwards and 0.09 Å sideways from a site of S, with 3 Hf at 2.05 (×2) and 2.07 Å. A site of S is empty, and around it Hf–Hf is 3.77 and 4.15 (×2) Å, against 3.65 Å in the perfect sheet. The two sites are 3.55 Å apart. The sheet bends by 0.2 Å across the cell.", "Bader_charges_e": ["N -1.72"], "electrons_spread_over_the_cell": 1, "one_electron_levels_in_the_gap_eV": {"HSE06": [], "r²SCAN+rVV10 with spin–orbit coupling": []}, "nearest_atoms": ["N 0.87 -0.50 -0.55", "Hf 1.17 1.50 -0.21", "Hf -0.71 -1.76 -0.21", "Hf 2.57 -1.48 0.13", "Hf -2.97 1.72 -0.34", "S 0.86 -2.75 1.53", "S 2.82 0.63 1.53", "S -2.57 -0.52 -1.41", "S -0.84 2.48 -1.41", "S 0.95 3.54 1.35", "S -2.59 -2.59 1.35", "S 4.53 -0.57 -1.32", "S 2.76 -3.64 -1.32", "S -2.73 3.57 1.30", "S -4.46 0.58 1.30", "S 2.88 2.57 -1.53", "S -0.78 -3.78 -1.52"], "next_states_found": [{"higher_by_eV": {"HSE06": 0.04}, "net_spin_μB": 1, "structure": "One N lies 0.78 Å inwards from a site of S, with 3 Hf at 2.04 (×2) and 2.05 Å. A site of S is empty, and around it Hf–Hf is 3.54 and 3.84 (×2) Å, against 3.65 Å in the perfect sheet. The two sites are 3.55 Å apart."}]}, {"charge": -1, "method": "HSE06", "net_spin_μB": 0, "structure": "One N lies 0.71 Å inwards from a site of S, with 3 Hf at 2.03 Å. A site of S is empty, and around it Hf–Hf is 3.32 and 3.53 (×2) Å, against 3.65 Å in the perfect sheet. The two sites are 3.55 Å apart.", "Bader_charges_e": ["N -1.70"], "one_electron_levels_in_the_gap_eV": {"HSE06": ["1.63: filled, 70% on Hf, 27% on S"]}, "charge_correction_eV": 0.46, "nearest_atoms": ["N -0.91 0.53 0.74", "Hf -0.87 -1.41 0.15", "Hf 0.79 1.46 0.15", "Hf -2.53 1.46 -0.04", "Hf 2.66 -1.53 0.16", "S -0.82 2.65 -1.50", "S -2.70 -0.62 -1.50", "S 2.70 -3.59 -1.36", "S 4.46 -0.54 -1.36", "S 2.68 2.56 -1.39", "S -0.87 -3.61 -1.39", "S -2.71 3.64 1.37", "S -4.50 0.53 1.37", "S 0.88 3.66 1.46", "S -2.73 -2.59 1.46", "S 0.88 -2.66 1.56", "S 2.74 0.57 1.56"]}], "lowest_neutral_shapes_of_the_search": [{"method": "r²SCAN+rVV10, roughly, in the small cell", "above_the_lowest_eV": 0.0, "net_spin_μB": 1, "structure": "One N lies 0.79 Å inwards and 0.05 Å sideways from a site of S, with 3 Hf at 2.04 (×2) and 2.06 Å. A site of S is empty, and around it Hf–Hf is 3.54 and 3.84 (×2) Å, against 3.63 Å in the perfect sheet. The two sites are 3.57 Å apart."}, {"method": "r²SCAN+rVV10, roughly, in the small cell", "above_the_lowest_eV": 0.0, "net_spin_μB": 1, "structure": "One N lies 0.87 Å inwards and 0.09 Å sideways from a site of S, with 3 Hf at 2.05 (×2) and 2.07 Å. A site of S is empty, and around it Hf–Hf is 3.75 and 4.14 (×2) Å, against 3.63 Å in the perfect sheet. The two sites are 3.57 Å apart."}], "run_times": ["r²SCAN+rVV10 single point in our DFT code (36 atoms): 14 s on 4 vCPUs (AMD EPYC).", "r²SCAN+rVV10 rough relaxations of the search, up to eight in turn, in our DFT code, 15 runs (35 atoms): 51 to 881 s each on 4 vCPUs (AMD EPYC 9755).", "relaxations with a learned potential, and not DFT (35 atoms): 2 s on one shared H100.", "r²SCAN+rVV10 single point in our DFT code, 4 runs (107 to 108 atoms): 45 to 245 s each on 16 vCPUs (AMD EPYC, AMD EPYC 9755).", "r²SCAN+rVV10 relaxation in our DFT code, 8 runs (107 atoms): 211 to 512 s each on 16 vCPUs (AMD EPYC 9755, Intel Xeon 6975P-C).", "HSE06 single point in our DFT code (108 atoms): 14 s on one H200.", "HSE06 relaxation in our DFT code, 5 runs (107 atoms): 21 to 30 s each on one H100.", "HSE06 search for a lower electronic state in our DFT code, 4 runs (107 atoms): 51 to 77 s each on one H100.", "r²SCAN+rVV10 search for a lower electronic state in our DFT code, 3 runs (107 atoms): 485 to 595 s each on 16 vCPUs (AMD EPYC 9755, Intel Xeon 6975P-C).", "screened hybrid single point in our DFT code (108 atoms): 819 s on 16 vCPUs (AMD EPYC).", "screened hybrid single point with a search for a lower electronic state in our DFT code, 3 runs (107 atoms): 62 to 237 s each on one H100.", "rev-vdW-DF2 single point in our DFT code (108 atoms): 36 s on 16 vCPUs (AMD EPYC).", "rev-vdW-DF2 relaxation with a search for a lower electronic state in our DFT code, 3 runs (107 atoms): 173 to 536 s each on 16 vCPUs (AMD EPYC 9755, Intel Xeon Platinum 8488C).", "r²SCAN+rVV10 spin–orbit single point in our DFT code (108 atoms): 107 s on 32 vCPUs (AMD EPYC).", "r²SCAN+rVV10 spin–orbit single point with a search for a lower electronic state in our DFT code, 2 runs (107 atoms): 27 to 47 s each on one H100."]}